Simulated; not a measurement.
{"formula": "Y3Mg3Ag2Al", "space_group": "P-62m", "property": "plasma frequency and Fermi velocity", "method": {"name": "r²SCAN", "program": "The DFT code and BoltzTraP2 26.3.1", "known_error": "In our tests on 28 metals, its plasma frequencies missed the measured ones by 13% in the median and were mostly too high, most of all in the magnets Fe and FeSn, at 1.7 and 2.6 times the measured."}, "notes": ["BoltzTraP2 interpolated the bands from 1342 irreducible k-points. The sums over the Fermi surface are at 300 K, without spin–orbit coupling. The plasma frequency is Drude's, unscreened. All electrons are taken to have one mean free path λ, which isn't calculated. Correlations that make electrons heavier are left out."], "values": {"plasma_frequency_eV": 3.76, "rms_fermi_velocity_1e5_m_per_s": 4.33, "resistivity_times_mean_free_path_1e-16_ohm_m2": 16.2, "lowest_plasma_frequency_eV": 2.99, "highest_plasma_frequency_eV": 4.95, "resistivity_times_mean_free_path_along_best_axis_1e-16_ohm_m2": 10.0, "resistivity_times_mean_free_path_along_worst_axis_1e-16_ohm_m2": 23.5}, "structure": {"cell": {"a": 7.652, "c": 4.202}, "sites": [["Y", "3f", 0.4142, 0, 0], ["Mg", "3g", 0.7547, 0, 0.5], ["Ag", "2d", "1/3", "2/3", 0.5], ["Al", "1a", 0, 0, 0]], "relaxed_in": "r²SCAN", "starting_structure": "a calculated one from the Open Quantum Materials Database"}, "ground_state": {"method": "r²SCAN", "program": "dft", "energy_above_hull_meV_per_atom": 50, "magnetic_order": "none"}, "notes_on_the_results": {"notes": ["The plasma frequency is 2.99 eV in the ab plane and 4.95 along c, with a root mean square of 3.76. On their own k-mesh, these sums have 0.68 states per eV and atom at the Fermi level.", "The resistivity times λ is 23.5 × 10⁻¹⁶ Ω m² in the ab plane and 10.0 along c, with a harmonic mean of 16.2."]}, "run_times": {"this_property": ["r²SCAN single point with band energies (9 atoms, 250 k-points, bands at 42 k-points): 15 s on 4 vCPUs (AMD EPYC).", "r²SCAN single point with band energies, 8 runs (9 atoms, 250 k-points): from 10 s (bands at 108 k-points) to 32 s (bands at 1,342 k-points) on 16 vCPUs, summing to 2.5 min.", "BoltzTraP2, band interpolation and Boltzmann transport, 5 runs (9 atoms, 8 bands): from 3 s (42 irreducible k-points) to 18 s (1,342 irreducible k-points) on 4 vCPUs (AMD EPYC), summing to 35 s.", "Together these used 43 vCPU-minutes."]}}